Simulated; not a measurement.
{"film": "amorphous InGaZnO₄", "defect": "one added H", "method": "Plane-wave PAW DFT in VASP 6.6.1, with the potentials In_d, Ga_d_GW, Zn, O and H, at 450 eV, in a periodic amorphous cell of about 72 metal atoms, made self-consistent at the one k-point (¼, ¼, ¼). Each run begins with a rough one in PBEsol, which in a charged cell gives a BRMIX warning, as it starts from neutral atoms. Every run is a single point at a structure that r²SCAN relaxed in our DFT code, in a cell that a learned potential had quenched. A defect's structure is a minimum from a search about one site. It needn't be the lowest there, nor its charge the stable one. The cell has one defect for about 100 O, and a uniform background cancels any charge. Its O are matched to the perfect film's by the least movement, which also names any vacant site, and a distance from the defect is from the nearest of that site and its H. r²SCAN and LAK are meta-GGAs, and HSE06 is a screened hybrid. A quadrupole coupling, as NMR sees it, is C_Q = eQV_zz/h, where V_zz is the largest principal value in size of the electric field gradient at the nucleus, with the atoms at rest and no spin. η is that tensor's asymmetry, from 0 to 1, and near 1 the sign of C_Q means little. Q is 2.85783 for ²H, −25.58 for ¹⁷O, 772 for ¹¹⁵In, 107 for ⁷¹Ga and 122 for ⁶⁷Zn, in mb (Pyykkö, Mol. Phys. 116, 1328, 2018), the last good to 8%. The cores are frozen, so their polarisation is left out. The atoms described are any H, any hydroxyl's O, the nearest metal to any H on metal and, where electrons are trapped, the nearby metal or pair of metals whose spheres gain most s electrons in r²SCAN. Beside an H, those must also match the metals that hold the electrons in our DFT code. If that leaves no O or no metal, the most changed one is added, which is that within 4 Å whose 1s level the defect moves most, up or down. In, Ga and Zn count as bonded to O within 2.65, 2.35 and 2.5 Å, and to H within 2.45, 2.2 and 2.25, and H to O within 1.3.", "film's_making": "The film is modelled by 8 cubic, periodic and stoichiometric cells of 168 atoms, with no surface and no hydrogen of their own. A learned potential cooled each from a melt, at 10 K/ps from 1,900 to 700 K, at no pressure. r²SCAN relaxed the cells to zero pressure, though a cube keeps a shear stress of about 1 GPa, and aged them: it put a vacancy (neutral, and +2) or a proton at each O, or a hydride beside each metal atom, relaxed, undid that and relaxed again, and kept any form that was over 0.04 eV lower with no O–O or metal–metal bond. A wider search can still find lower ones. A sputtered or ALD film isn't made so, and its structure may differ.", "known_errors": "Against PySCF's r²SCAN with all electrons in 11 small molecules, the gradients at In, Ga and Zn were on average 10 to 12% too small with the usual potentials, and 2 to 4% with semicore ones, which free the next s and p shells. With either they were about 4% too small at O, and 3% too large at H. In four cells of amorphous InGaZnO₄, semicore potentials raised In's by 10%, Ga's by 9% and Zn's by 4%. No value here is corrected for that. In five defects' cells with the usual potentials, a cutoff of 600 eV or four k-points moved an element's in r²SCAN by under 1% on average. No larger cell was tried, and no second code has repeated a film.", "lab_check": "Against seven measured couplings of Zn, Ga and O in crystalline oxides and hydroxides, r²SCAN's median miss was 20%, which misses our bar of 15%, LAK's 20% and HSE06's 18%. r²SCAN's were 20 to 26% too small at three Ga, 43% at the one Zn, and up to 17% too large at three O. With semicore potentials, which we tried afterwards, its median miss was 18%. We found none at In or H, or in a film.", "series": "Quadrupole couplings: added H atoms in amorphous InGaZnO₄", "cell": {"name": "cell 8, site 160", "atoms_with_no_defect": "In24 Ga24 Zn24 O96", "side_Å": 12.92, "film's_density_g/cm³": 5.84}, "charge": "−1", "hydrogen_is": "a hydroxyl", "atoms_within_4_Å_of_the_defect_or_described_below,_by_their_numbers_in_this_cell,_xyz_in_Å": "H 168: 0.00 0.00 0.00; O 103: 0.02 0.72 0.68; O 135: 0.19 -1.06 -1.30; Zn 52: -0.05 2.27 -0.78; Zn 58: 1.21 -2.11 0.01; Zn 53: 1.57 0.24 1.89; In 15: -2.35 0.76 1.00; O 160: 0.99 -1.71 1.91; Ga 25: 1.37 -0.03 -2.42; O 95: 0.18 1.41 -2.55; O 154: -1.83 2.37 -0.19; Zn 50: -0.79 -1.66 2.67; O 159: -2.41 -1.08 1.94; Ga 36: -0.85 -2.31 -2.30; O 84: 2.84 0.85 -1.63; O 153: -3.36 -0.26 -0.67; O 149: 3.21 0.93 1.02; O 130: -0.09 -3.58 -0.71; O 165: 3.16 -1.93 -0.31; Zn 49: -2.83 0.22 -2.42; O 138: -1.53 -0.71 -3.50; O 73: 1.46 3.38 -1.26; Zn 66: 3.01 2.49 -0.32; O 128: 1.32 2.31 2.94; In 11: 1.95 -2.37 -3.53", "about_this_form": ["Its H is bonded as at charge +1, and metals nearby trap the two further electrons. Except in Ga-rich films with no In, such forms nearly always lie over their site's form at +1 in HSE06, even with the Fermi level at the conduction edge.", "The film doesn't go back once this defect is undone, so its changes include a lasting rearrangement."], "nuclei": [{"nucleus": "²H of atom 168", "is": "a hydroxyl's H", "neighbours_(and_how_many_O_each_metal_has)": "nearest O at 0.989 and 1.69 Å; its O has Zn at 2.02 Å (5 O), Zn at 2.14 Å (4 O), In at 2.40 Å (6 O)", "C_Q_MHz": {"r²SCAN": 0.218, "LAK": 0.216, "HSE06": 0.219}, "η": {"r²SCAN": 0.04, "LAK": 0.04, "HSE06": 0.04}}, {"nucleus": "¹⁷O of atom 103", "is": "a hydroxyl's O", "neighbours_(and_how_many_O_each_metal_has)": "Zn at 2.02 Å (5 O), Zn at 2.14 Å (4 O), In at 2.40 Å (6 O); H at 0.989 Å", "from_the_defect_Å": 0.99, "in_the_perfect_film": "Zn at 1.93 Å (5 O), Zn at 1.96 Å (4 O), Zn at 2.13 Å (4 O), In at 2.36 Å (6 O)", "moved_from_there_Å": 0.25, "in_the_perfect_film_in_r²SCAN": {"C_Q_MHz": 1.85, "η": 0.76}, "C_Q_MHz": {"r²SCAN": -4.21, "LAK": -4.58, "HSE06": -4.25}, "η": {"r²SCAN": 0.19, "LAK": 0.13, "HSE06": 0.21}}, {"nucleus": "¹¹⁵In of atom 11", "is": "a metal with a share of the trapped electrons", "neighbours": "O at 2.08, 2.13 and 2.15 Å; nearest metal Ga at 2.66 Å", "from_the_defect_Å": 4.68, "in_the_perfect_film": "O at 2.02, 2.10, 2.10, 2.10 and 2.40 Å; nearest metal Ga at 3.17 Å", "moved_from_there_Å": 0.79, "s_electrons_gained_in_r²SCAN": 0.14, "in_the_perfect_film_in_r²SCAN": {"C_Q_MHz": 308, "η": 0.29}, "C_Q_MHz": {"r²SCAN": 330, "LAK": -335, "HSE06": -351}, "η": {"r²SCAN": 0.97, "LAK": 0.98, "HSE06": 0.99}}, {"nucleus": "⁷¹Ga of atom 25", "is": "a metal with a share of the trapped electrons", "neighbours": "O at 1.87, 1.88 and 1.93 Å; nearest metal In at 2.66 Å", "from_the_defect_Å": 2.78, "in_the_perfect_film": "O at 1.80, 1.82, 1.83 and 1.90 Å; nearest metal Ga at 2.99 Å", "moved_from_there_Å": 1.33, "s_electrons_gained_in_r²SCAN": 0.05, "in_the_perfect_film_in_r²SCAN": {"C_Q_MHz": 22.6, "η": 0.52}, "C_Q_MHz": {"r²SCAN": 21.8, "LAK": 22.3, "HSE06": 22.6}, "η": {"r²SCAN": 0.48, "LAK": 0.55, "HSE06": 0.49}}], "other_atoms_within_4_Å": {"columns": "the atom (and its neighbours), its distance from the defect in Å, C_Q in MHz in the perfect film in r²SCAN, the same here in r²SCAN, LAK and HSE06, and η here in r²SCAN", "rows": ["O 135 (Ga2Zn) 1.69 4.86 -3.68 -3.57 -3.81 0.91", "Zn 52 (4 O) 2.40 -15.2 -28.7 -28.9 -30.1 0.54", "Zn 58 (4 O) 2.44 30.4 18.3 18.7 18.6 0.61", "Zn 53 (5 O) 2.47 -24.5 22.3 22.8 22.4 0.34", "In 15 (6 O) 2.67 -294 -245 -245 -261 0.13", "O 160 (InZn3) 2.74 -2.50 2.35 2.17 2.47 0.55", "O 95 (InGaZn2) 2.92 3.13 3.96 3.76 4.06 0.71", "O 154 (In2Zn) 3.00 5.11 4.85 4.47 5.11 0.28", "Zn 50 (4 O) 3.24 29.1 27.7 28.0 28.2 0.71", "O 159 (InZn2) 3.27 5.09 5.20 4.85 5.45 0.56", "Ga 36 (5 O, was 4 O) 3.37 14.3 20.7 21.2 21.7 0.44", "O 84 (Ga2Zn2, was InGaZn) 3.38 5.44 -4.28 -4.13 -4.40 0.43", "O 153 (In2Zn2) 3.44 -1.13 1.14 1.07 1.14 0.80", "O 149 (InZn3) 3.49 -2.48 2.10 2.01 2.19 0.56", "O 130 (Ga2Zn2, was Ga2Zn) 3.65 5.13 -2.79 -2.72 -2.85 0.85", "O 165 (GaZn2) 3.71 5.23 4.51 4.23 4.70 0.22", "Zn 49 (4 O) 3.73 -24.7 23.1 23.6 23.7 0.82", "O 138 (InGa2Zn) 3.89 3.24 3.36 3.17 3.46 0.67", "O 73 (GaZn3) 3.89 -2.62 -3.12 -2.93 -3.26 0.69", "Zn 66 (5 O, was 4 O) 3.92 16.7 26.7 27.3 27.0 0.44", "O 128 (InGa2Zn) 3.96 2.71 2.98 2.81 3.10 0.47"]}, "run_times": ["r²SCAN ground state, with core levels and field gradients, in VASP, 2 runs (168 to 169 atoms): 492 to 887 s each on 16 vCPUs (AMD EPYC).", "LAK ground state, with core levels and field gradients, in VASP (169 atoms): 713 s on 16 vCPUs (Intel Xeon).", "HSE06 ground state, with core levels and field gradients, in VASP (169 atoms): 4,993 s on 16 vCPUs (AMD EPYC)."]}